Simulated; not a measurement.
{"material": "amorphous SiO₂/largely crystalline HfO₂ with an oxide layer of 50% Dy and 50% La, at 3.6×10¹⁴ cations/cm²", "family": "thinner and thicker dipole layers between amorphous silica and largely crystalline hafnia", "design": {"dopant": "La", "codopant": "Dy", "share": 50, "cations": 4}, "added_cations_1e14_per_cm2": {"Dy": 1.81, "La": 1.81}, "method": "Learned potentials made this structure. NEP89 quenched the two films, and PET-MAD relaxed them, and then, with every mass set to 25 u, melted the middle of the stack at 5000 K, held it at 3200 K for 4.5 ps, cooled it to 1400 K in 9 ps and then to 100 K, and relaxed it. r²SCAN in our DFT code at 500 eV (PAW, Γ point, dipole correction) then relaxed it for up to 12 steps, towards 0.12 eV/Å. Atoms tagged 0 stayed where the potentials put them, and those tagged 2 moved as one body. The undoped stacks' and crystalline oxides' values were calculated beforehand in our DFT code, with the same PAW files. A threshold shift is the vacuum step of a blank, which is the same stack with a layer of HfO₂, less this stack's. The learned potential is poor for open 4f shells, so it melted Y in place of Dy, and only the DFT relaxation tells the two apart. There Dy is trivalent, with its 4f electrons held in the core, so their levels are left out of the gap. The blank's layer has as many cations as this one. What HSE06 adds to the blank is taken from a blank with eight. No cell was tested for whether bonds still join the silica to the hafnia.", "check_against_measurements": "At this dose the method failed its check. With La, Al and Y, mean shifts from the blank were 0.165 V off, where predicting no shift gives 0.166, though the three came out in the measured order. From the stack with no layer, which wasn't the check's zero, they were 0.05 V off. The measured values were interpolated or scaled from other doses, and the other elements and quantities are unchecked at this one. Measured with Dy alone, in other stacks: about −0.25 V from a 1 nm cap, of which an unknown share reached the interface (Van Elshocht et al., Journal of Vacuum Science and Technology B 27, 209, 2009). Measured with La alone, in other stacks: −55 mV for each 10¹⁴/cm² (Suarez-Segovia et al., IEEE Electron Device Letters), and −0.35 V from a cap of unknown dose (Sato et al., VLSI Symposium 2008).", "limits": "There is no silicon channel, gate metal or fixed charge, and the layer was put at the interface by hand. The potentials have no explicit long-range electrostatics. PET-MAD's energies favour large dipoles more than r²SCAN's do, so it probably exaggerates differences between layers. The slab's free faces can set its gap. The melt's height is fixed by an assumed volume for each oxide, which the added thickness mostly repeats.", "note": "This is one small glass. Its step scatters from glass to glass by 0.6 to 1.2 V, depending on the layer, so only the mean of many is a prediction. A state's shares are as our DFT code divides it among the atoms, and another division would give other shares.", "caution": "Some of these results are doubtful; see the notes after them.", "zero_of_the_shifts": "The blank only adds HfO₂ to HfO₂, which should shift nothing, yet its vacuum step lies 0.21 ± 0.05 V from that of the stack with no layer, for an unknown cause. So the zero of these shifts is unsure by about that much, and those from the blank were mostly more negative than the measured ones.", "threshold_shift_of_all_cells_V": {"mean": -0.312, "standard_error": 0.072, "cells": 128, "mean_from_the_stack_with_no_layer": -0.099}, "r2SCAN": {"vacuum_step_hafnia_less_silica_eV": -1.368, "slab_gap_eV": 4.417, "highest_filled_state_shares": {"O": 0.94, "Si": 0.01, "Hf": 0.02, "Dy": 0.02, "La": 0.01}, "lowest_empty_state_shares": {"O": 0.42, "Si": 0.0, "Hf": 0.58, "Dy": 0.0, "La": 0.0}, "threshold_shift_V": -0.095, "largest_force_left_eV_per_angstrom": 0.095, "dopants": {"Dy": {"effective_coordination_number": 4.68, "oxygen_bond_angstrom": 2.227, "share_of_its_oxygens_on_Si": 0.56, "share_of_its_oxygens_on_Hf": 0.44}, "La": {"effective_coordination_number": 4.62, "oxygen_bond_angstrom": 2.383, "share_of_its_oxygens_on_Si": 0.5, "share_of_its_oxygens_on_Hf": 0.6}}, "Si_O_Si_bridges": 44, "oxygens_on_one_Si": 8, "O_O_bonds": 0}, "structure_from_the_learned_potentials": {"cell_angstrom": [10.5, 10.5, 28.0], "elements": "O Si O Si O O Si Si O Si O Si O O O O Si O O O O Si Si O O O Si O O O O O Si O O O O Si O O O O Si O O Si Si Si O O O Si O O Si O O O O O O Si Si O O O O O Si Si Si Si O O O O O Hf O Hf O Hf O O O O Hf O O O Hf O O O Hf Hf O O O O O Hf O O O Hf O O O O O Hf Hf Hf Hf Hf Hf O O Hf O O O O Hf Hf O Hf O O Hf O Hf O O O O Hf Hf Hf O O O O O Dy O O O O O Dy La La", "tags": "1100011110000011101010000110011010101000100101000000110010011111111111001212111211112212122112111112212212221221121221222122121222221111221212111111111111", "positions_angstrom": [[9.122, 7.632, 11.574], [7.244, 2.482, 11.483], [5.775, 4.204, 5.708], [0.482, 7.724, 6.351], [7.397, 4.171, 7.718], [2.55, 3.53, 10.102], [5.837, 10.455, 11.086], [7.726, 7.55, 14.774], [7.084, 3.684, 12.644], [7.151, 4.893, 6.271], [1.87, 5.605, 8.586], [2.647, 4.184, 8.597], [4.549, 8.046, 6.609], [10.038, 4.964, 7.583], [7.156, 2.784, 9.867], [7.445, 5.611, 10.601], [6.176, 6.595, 10.09], [0.224, 9.252, 5.807], [7.179, 7.884, 10.045], [6.677, 8.81, 7.722], [5.981, 1.466, 11.709], [1.114, 0.074, 6.259], [10.056, 5.0, 5.951], [2.691, 8.866, 8.512], [0.391, 0.531, 7.628], [2.864, 5.824, 13.592], [2.308, 2.125, 10.978], [0.072, 7.45, 7.927], [1.223, 1.496, 5.478], [10.133, 5.813, 10.067], [0.826, 1.961, 11.738], [8.544, 4.627, 5.447], [2.911, 9.809, 9.893], [0.797, 4.043, 5.471], [3.313, 2.177, 12.22], [3.434, 2.932, 5.762], [7.025, 10.346, 9.989], [5.918, 7.465, 7.24], [4.088, 4.281, 7.861], [10.306, 6.548, 5.469], [4.021, 8.3, 13.618], [8.363, 1.619, 7.813], [0.286, 5.98, 8.607], [9.015, 0.068, 18.871], [2.669, 10.062, 6.313], [8.051, 4.666, 13.549], [9.507, 0.617, 8.435], [7.537, 9.067, 9.068], [5.611, 6.534, 8.532], [2.092, 7.518, 6.299], [8.942, 9.605, 8.54], [4.738, 3.371, 6.665], [10.048, 10.059, 12.231], [9.899, 1.034, 9.912], [7.131, 2.637, 8.202], [1.788, 3.089, 7.725], [8.647, 1.81, 11.971], [5.706, 2.26, 7.435], [6.842, 6.506, 6.303], [7.373, 6.124, 14.027], [4.51, 9.956, 10.308], [10.004, 1.036, 11.505], [5.286, 9.263, 13.832], [4.936, 6.633, 11.081], [5.096, 10.473, 14.871], [2.152, 8.964, 10.996], [6.033, 9.539, 12.431], [2.444, 0.882, 9.899], [9.922, 8.489, 12.707], [8.921, 6.095, 11.115], [1.808, 2.898, 6.087], [3.081, 8.616, 6.947], [0.742, 7.651, 13.108], [1.998, 8.893, 22.549], [9.236, 5.169, 12.466], [5.498, 8.891, 22.545], [5.255, 4.305, 15.11], [0.309, 6.655, 18.371], [0.362, 8.099, 16.857], [3.748, 2.493, 22.111], [1.955, 0.065, 18.922], [3.742, 1.528, 18.461], [2.04, 3.778, 15.11], [2.084, 7.866, 18.704], [3.751, 3.963, 20.72], [7.25, 3.962, 20.729], [5.56, 4.024, 17.149], [2.006, 6.45, 22.493], [3.663, 8.155, 16.642], [0.247, 3.966, 20.732], [7.247, 2.489, 22.116], [1.98, 2.581, 18.656], [7.298, 10.287, 16.937], [8.997, 6.449, 22.5], [3.834, 6.787, 18.389], [0.205, 1.504, 18.422], [6.206, 8.228, 14.823], [7.224, 5.276, 16.958], [1.976, 5.342, 18.828], [2.001, 3.642, 22.541], [7.252, 1.237, 20.529], [5.302, 9.576, 16.876], [3.756, 6.491, 20.535], [0.24, 1.24, 20.534], [3.72, 5.486, 16.889], [5.5, 5.08, 21.017], [0.245, 9.211, 20.735], [7.251, 6.489, 20.538], [5.42, 0.047, 18.739], [3.746, 9.211, 20.728], [8.996, 3.64, 22.549], [8.925, 3.964, 17.034], [1.968, 3.986, 17.13], [3.749, 7.742, 22.122], [1.974, 9.324, 17.321], [0.248, 7.745, 22.129], [8.998, 5.081, 21.025], [3.789, 2.869, 16.885], [5.499, 1.197, 22.481], [7.248, 7.741, 22.125], [3.747, 1.236, 20.529], [8.914, 2.572, 18.606], [7.25, 9.209, 20.731], [5.499, 6.447, 22.495], [9.144, 9.281, 17.258], [0.246, 2.493, 22.119], [8.899, 4.164, 14.831], [5.499, 10.325, 21.012], [0.25, 6.492, 20.543], [8.996, 8.892, 22.553], [1.996, 10.328, 21.018], [5.495, 3.639, 22.542], [7.345, 6.658, 18.375], [5.705, 7.86, 18.053], [9.085, 5.303, 18.759], [9.019, 7.876, 18.693], [1.996, 1.201, 22.486], [8.996, 10.329, 21.019], [7.233, 1.391, 18.361], [2.001, 5.082, 21.019], [7.203, 2.744, 16.788], [8.994, 1.198, 22.492], [3.558, 0.182, 16.942], [5.489, 5.396, 18.862], [0.328, 5.408, 16.722], [3.007, 7.314, 11.98], [0.262, 0.079, 16.934], [0.192, 2.894, 16.917], [5.532, 2.576, 18.679], [8.111, 7.621, 16.346], [8.858, 8.43, 14.016], [4.403, 6.35, 14.923], [3.914, 2.584, 14.321], [0.699, 5.433, 14.278]]}, "structure_after_r2SCAN": {"cell_angstrom": [10.5, 10.5, 28.0], "elements": "O Si O Si O O Si Si O Si O Si O O O O Si O O O O Si Si O O O Si O O O O O Si O O O O Si O O O O Si O O Si Si Si O O O Si O O Si O O O O O O Si Si O O O O O Si Si Si Si O O O O O Hf O Hf O Hf O O O O Hf O O O Hf O O O Hf Hf O O O O O Hf O O O Hf O O O O O Hf Hf Hf Hf Hf Hf O O Hf O O O O Hf Hf O Hf O O Hf O Hf O O O O Hf Hf Hf O O O O O Dy O O O O O Dy La La", "tags": "1100011110000011101010000110011010101000100101000000110010011111111111001212111211112212122112111112212212221221121221222122121222221111221212111111111111", "positions_angstrom": [[9.112, 7.601, 11.497], [7.264, 2.384, 11.434], [5.775, 4.204, 5.708], [0.482, 7.724, 6.351], [7.397, 4.171, 7.718], [2.527, 3.54, 10.101], [5.827, 10.424, 10.991], [7.78, 7.384, 14.566], [7.08, 3.622, 12.503], [7.151, 4.893, 6.271], [1.87, 5.605, 8.586], [2.647, 4.184, 8.597], [4.549, 8.046, 6.609], [10.038, 4.964, 7.583], [7.145, 2.743, 9.849], [7.463, 5.613, 10.5], [6.173, 6.591, 10.076], [0.224, 9.252, 5.807], [7.117, 7.924, 10.068], [6.677, 8.81, 7.722], [5.996, 1.388, 11.715], [1.114, 0.074, 6.259], [10.056, 5.0, 5.951], [2.691, 8.866, 8.512], [0.391, 0.531, 7.628], [2.925, 5.703, 13.361], [2.284, 2.081, 10.874], [0.072, 7.45, 7.927], [1.223, 1.496, 5.478], [10.175, 5.782, 10.061], [0.831, 1.951, 11.695], [8.544, 4.627, 5.447], [2.876, 9.845, 9.848], [0.797, 4.043, 5.471], [3.366, 1.958, 12.025], [3.434, 2.932, 5.762], [7.008, 10.392, 9.895], [5.918, 7.465, 7.24], [4.088, 4.281, 7.861], [10.306, 6.548, 5.469], [4.066, 8.184, 13.429], [8.363, 1.619, 7.813], [0.286, 5.98, 8.607], [9.187, -0.281, 18.515], [2.669, 10.062, 6.313], [8.092, 4.529, 13.396], [9.507, 0.617, 8.435], [7.537, 9.067, 9.068], [5.611, 6.534, 8.532], [2.092, 7.518, 6.299], [8.942, 9.605, 8.54], [4.738, 3.371, 6.665], [10.099, 10.001, 12.206], [9.898, 1.011, 9.911], [7.131, 2.637, 8.202], [1.788, 3.089, 7.725], [8.654, 1.722, 11.969], [5.706, 2.26, 7.435], [6.842, 6.506, 6.303], [7.397, 5.976, 13.834], [4.478, 10.006, 10.23], [10.028, 0.984, 11.496], [5.354, 9.106, 13.613], [4.941, 6.572, 11.07], [5.232, 10.333, 14.624], [2.139, 9.052, 10.996], [6.099, 9.396, 12.226], [2.373, 0.897, 9.739], [9.987, 8.409, 12.612], [8.924, 6.063, 11.048], [1.808, 2.898, 6.087], [3.081, 8.616, 6.947], [0.785, 7.52, 12.944], [2.158, 8.52, 22.186], [9.257, 5.07, 12.325], [5.659, 8.518, 22.182], [5.434, 4.044, 14.806], [0.465, 6.311, 18.023], [0.494, 7.742, 16.509], [3.909, 2.121, 21.749], [2.093, -0.298, 18.562], [3.897, 1.178, 18.114], [2.218, 3.456, 14.766], [2.229, 7.516, 18.345], [3.912, 3.59, 20.358], [7.411, 3.589, 20.367], [5.728, 3.699, 16.829], [2.167, 6.077, 22.131], [3.83, 7.796, 16.303], [0.408, 3.593, 20.37], [7.408, 2.116, 21.753], [2.141, 2.224, 18.297], [7.452, 9.956, 16.603], [9.158, 6.076, 22.138], [3.977, 6.43, 18.047], [0.372, 1.147, 18.059], [6.273, 8.069, 14.604], [7.388, 4.935, 16.658], [2.139, 4.986, 18.476], [2.162, 3.269, 22.178], [7.413, 0.864, 20.167], [5.462, 9.228, 16.586], [3.917, 6.119, 20.172], [0.401, 0.867, 20.172], [3.859, 5.151, 16.539], [5.661, 4.708, 20.655], [0.406, 8.839, 20.373], [7.412, 6.117, 20.176], [5.586, -0.307, 18.413], [3.907, 8.838, 20.366], [9.157, 3.268, 22.186], [9.085, 3.624, 16.738], [2.132, 3.637, 16.779], [3.91, 7.37, 21.759], [2.121, 8.962, 16.959], [0.408, 7.372, 21.766], [9.159, 4.709, 20.662], [3.961, 2.529, 16.549], [5.66, 0.825, 22.118], [7.409, 7.369, 21.763], [3.908, 0.864, 20.167], [9.076, 2.217, 18.277], [7.411, 8.836, 20.368], [5.66, 6.074, 22.132], [9.303, 8.948, 16.919], [0.407, 2.121, 21.756], [8.991, 3.949, 14.589], [5.66, 9.952, 20.649], [0.411, 6.119, 20.181], [9.157, 8.52, 22.19], [2.157, 9.956, 20.655], [5.656, 3.267, 22.179], [7.504, 6.336, 18.046], [5.841, 7.513, 17.756], [9.254, 4.957, 18.42], [9.193, 7.536, 18.365], [2.157, 0.829, 22.123], [9.157, 9.956, 20.656], [7.396, 1.051, 18.01], [2.162, 4.709, 20.656], [7.366, 2.408, 16.452], [9.155, 0.826, 22.13], [3.708, -0.186, 16.629], [5.626, 5.039, 18.513], [0.495, 5.06, 16.38], [2.959, 7.277, 11.834], [0.423, -0.268, 16.566], [0.345, 2.546, 16.567], [5.693, 2.219, 18.335], [8.161, 7.31, 16.12], [8.932, 8.325, 13.931], [4.543, 6.086, 14.62], [4.173, 2.24, 14.057], [0.835, 5.086, 13.97]]}, "notes_on_the_results": {"known_limit": "Where our DFT code holds a lanthanide's 4f shell in the core, it uses pslibrary's PAW files with an added f projector. That projector was set by agreement with VASP, so a repeat in VASP isn't wholly independent. "}, "run_times": ["melt and quench of 2 cells with the learned potential PET-MAD, 64 runs (154 atoms): 1,974 to 5,751 s each on 4 vCPUs (AMD EPYC, Intel Xeon).", "r²SCAN relaxation in our DFT code, 128 runs (154 atoms): 101 to 719 s each on 16 vCPUs (AMD EPYC, Intel Xeon).", "HSE06 single point in our DFT code, 4 runs (154 atoms): 476 to 935 s each on 16 vCPUs (AMD EPYC, Intel Xeon)."]}